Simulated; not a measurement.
{"formula": "La2Zn3Ga5", "space_group": "P-4m2", "property": "Bader charges", "method": {"name": "r²SCAN, with Bader's analysis of the density", "program": "our DFT code", "known_error": "In our tests on over 100 crystals, our DFT code's and VASP's mean charges of an element differed by 0.01 e in the median, and by about 0.3 e at most, in perchlorates, where our DFT code's match a calculation with all the electrons."}, "notes": ["Sites are numbered by element in the order of the structure's list, and are given only where an element's atoms differ by 0.05 e or more.", "A Bader charge is not an oxidation state: in a salt it's usually smaller, and in an alloy it also counts how the atoms share the space.", "Our own script averages the atoms' charges, and gives any maximum of the density on a bond between two like atoms of a non-metal or metalloid to those atoms.", "Electrons between the atoms, as in an electride, count as an atom's unless the density has a maximum there."], "values": {"mean_charges_e": {"La": 1.46, "Zn": -0.36, "Ga": -0.37}, "charges_of_unlike_sites_e": {"Zn1": -0.27, "Zn2": -0.4, "Ga1": -0.38, "Ga2": -0.29, "Ga3": -0.28, "Ga4": -0.45}, "mean_basin_volumes_Å3": {"La": 23.1, "Zn": 17.8, "Ga": 19.5}}, "structure": {"cell": {"a": 4.342, "c": 10.449}, "sites": [["La", "2g", 0, 0.5, 0.2477], ["Zn", "1a", 0, 0, 0], ["Zn", "2g", 0, 0.5, 0.8738], ["Ga", "1b", 0.5, 0.5, 0], ["Ga", "1c", 0.5, 0.5, 0.5], ["Ga", "1d", 0, 0, 0.5], ["Ga", "2g", 0, 0.5, 0.6384]], "relaxed_in": "r²SCAN", "starting_structure": "a calculated one from the Alexandria database"}, "ground_state": {"method": "r²SCAN", "program": "our DFT code", "energy_above_hull_meV_per_atom": 30, "magnetic_order": "none"}, "notes_on_the_results": {"notes": ["The remaining notes are on the crystal's structure and ground state.", "Another structure of this formula, one from Alexandria in space group Ibam, lies 30 meV per atom below the crystal."]}, "run_times": {"this_property": ["Our DFT code, r²SCAN single point with Bader charges (10 atoms, 432 k-points): 32 s on 4 vCPUs (AMD EPYC)."]}}